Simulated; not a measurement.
{"formula": "InNbO4", "space_group": "P2/c", "property": "a first look at the mean thermal expansion and, from orthorhombic up, each axis's", "method": {"name": "quasi-harmonic phonons in a learned potential, starting from the crystal as relaxed in r²SCAN", "program": "the learned potential PET-OMAD", "settings": {"potential": "PET-OMAD"}, "run_in": "PET-OMAD", "by_quantity": ["bulk modulus: PET-OMAD, Reuss's bound at 300 K, on a structure that the potential relaxed and DFT didn't", "Grüneisen parameter: PET-OMAD, quasi-harmonic to first order, on a structure that the potential relaxed and DFT didn't, at 300 K", "heat capacity: PET-OMAD, quasi-harmonic to first order, at constant pressure, on a structure that the potential relaxed and DFT didn't, at 300 K", "linear thermal expansion: PET-OMAD, quasi-harmonic to first order, on a structure that the potential relaxed and DFT didn't, at 300 K; a mean over directions", "mean linear thermal expansion: PET-OMAD, quasi-harmonic to first order, on a structure that the potential relaxed and DFT didn't; a mean over directions"], "in_general": "The potential, not DFT, relaxes the crystal, whose phonons are calculated with it pulled and pushed. Grüneisen's relation gives the expansion, at the volume of 0 K. A potential's phonons can change erratically with strain. Which axis expands most is often wrong. The potential gives the forces and stresses. Our own scripts relax the crystal and take its compliance and force constants by finite differences, phonopy interpolates those, and the scripts sum over the modes.", "caveats": ["This first-order formula was chosen here over the full quasi-harmonic one because it matched measured expansions better, and this crystal may have been among those compared."]}, "values": {"mean_linear_thermal_expansion_at_300_K_by_a_learned_potential_in_10⁻⁶/K": 4.3, "mean_linear_thermal_expansion_from_300_to_1000_K_by_a_learned_potential_in_10⁻⁶/K": 5.6, "mean_Grüneisen_parameter_at_300_K_by_a_learned_potential": 0.8, "thermal_pressure_coefficient_at_300_K_by_a_learned_potential_in_MPa/K": 2.12, "Reuss_bulk_modulus_at_300_K_by_a_learned_potential_in_GPa": "164.3 (and 168.0 at 0 K without vibrations)", "heat_capacity_at_constant_pressure_at_300_K_by_a_learned_potential_in_J/(K·mol_of_atoms)": 19.4, "thermal_expansion_along_a_at_300_K_by_a_learned_potential_in_10⁻⁶/K": null, "thermal_expansion_along_b_at_300_K_by_a_learned_potential_in_10⁻⁶/K": null, "thermal_expansion_along_c_at_300_K_by_a_learned_potential_in_10⁻⁶/K": null}, "structure": {"cell": {"a": 4.858, "b": 5.798, "c": 5.153, "beta": 91.02}, "sites": [["In", "2e", 0, 0.1811, 0.25], ["Nb", "2f", 0.5, 0.6782, 0.25], ["O", "4g", 0.2403, 0.1188, 0.5985], ["O", "4g", 0.2851, 0.3974, 0.0615]], "relaxed_in": "r²SCAN", "starting_structure": "a measured one from the Crystallography Open Database"}, "notes_on_the_results": {"notes": ["Thermal expansion, quasi-harmonic to first order, in the learned potential PET-OMAD, which learned PBEsol. The potential itself relaxed the crystal, to 12.07 Å³ per atom, and every value here is for that structure, which DFT didn't relax. The phonons are on a dense mesh, with the crystal pulled and pushed a little. This tool gives the axes only where the symmetry is clearly orthorhombic or higher. It leaves out electrons, spins, defects, melting and other changes of phase, and any anharmonicity beyond the modes' shift with strain.", "At 300 K the mean linear coefficient is 4.3 × 10⁻⁶/K. The mean coefficient is 1.0 at 100 K, 3.0 at 200 K, 5.0 at 400 K, 5.4 at 500 K, 5.8 at 700 K, 6.0 at 1000 K and 6.1 at 1300 K, and averages 5.6 from 300 to 1000 K. The modes and the stiffness are kept as at 0 K, so a real crystal's coefficient usually rises further when hot.", "At 300 K the coefficient is the mean Grüneisen parameter, 0.80, times the heat capacity, 2.64 J/(K cm³), over three times the bulk modulus, 165.2 GPa by Reuss's bound, all at the volume that zero-point motion gives at 0 K. The first two multiply to the thermal pressure coefficient, by which the pressure rises at fixed volume: 2.12 MPa/K.", "The lowest third of the modes, at 149 cm⁻¹ on average and with 42% of their kinetic energy on In, have a Grüneisen parameter of 0.37, and add 0.8 × 10⁻⁶/K to the mean coefficient. For the middle third (317 cm⁻¹, 76% on O) those are 0.80 and 1.5, and for the highest (587 cm⁻¹, 93% on O) 1.58 and 2.0.", "Zero-point motion changes the static crystal's volume by +0.60%, and warming to 300 K by a further +0.18%. That takes the bulk modulus from the static crystal's 168.0 GPa to 164.3. The heat capacity at 300 K is 19.3 J/(K·mol of atoms) at constant volume, and 19.4 at constant pressure."]}, "run_times": {"this_calculation": ["The learned potential PET-OMAD, relaxation (12 atoms): 11 s on 4 vCPUs (AMD EPYC).", "The learned potential PET-OMAD, relaxation, and quasi-harmonic phonons in supercells (12-atom unit cell): 96 s on 4 vCPUs (AMD EPYC).", "Together these used 7.1 vCPU-minutes."]}}